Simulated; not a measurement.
{"formula": "MoC", "space_group": "P6_3/mmc", "property": "relaxed structure and ground state", "method": {"name": "r²SCAN+rVV10", "program": "dft", "in_general": "The crystal is relaxed with density functional theory in a plane-wave PAW code, using r²SCAN+rVV10, with spin. That is r²SCAN, a meta-GGA functional, with the nonlocal rVV10 term for dispersion forces. DFT starts from a learned potential's guess (PET-MAD or PET-OMat) where that lies near the starting structure, and from the starting structure too where the guess goes far. A few collinear magnetic orders are tried wherever a moment survives, and the relaxation keeps the starting symmetry unless such an order lowers it. All this is at 0 K, for perfectly ordered crystals, without zero-point energy, spin–orbit coupling or a Hubbard U."}, "structure": {"cell": {"a": 3.01, "c": 10.605}, "sites": [["Mo", "4f", "1/3", "2/3", 0.6198], ["C", "2a", 0, 0, 0], ["C", "2c", "1/3", "2/3", 0.25]], "relaxed_in": "r²SCAN+rVV10", "starting_structure": "a calculated one from the Materials Project", "before_relaxation": {"space_group": "P6_3/mmc", "cell": {"a": 2.993, "c": 10.93}, "sites": [["Mo", "4f", "1/3", "2/3", 0.6212], ["C", "2a", 0, 0, 0], ["C", "2c", "1/3", "2/3", 0.25]]}}, "values": {"volume_Å3_per_atom": 10.4, "density_g_per_cm3": 8.62, "formation_energy_eV_per_atom": 0.045, "cohesive_energy_eV_per_atom": 6.81, "band_gap_eV": 0.0, "magnetic_order": "none"}, "notes_on_the_results": {"notes": ["Relaxed MoC: space group P6_3/mmc, 8 atoms in the primitive cell, 10.40 Å³ per atom, 8.62 g/cm³", "Neighbours: Mo has 6 C (3 at 2.15 and 3 at 2.22 Å) and 10 Mo (1 at 2.76, 6 at 3.01 and 3 at 3.08 Å) [MoC₆ octahedron, angles 85 to 93°]. C1 has 6 Mo at 2.15 Å. C2 has 6 Mo at 2.22 Å.", "DFT ends in this structure both from the starting structure and from a learned potential's guess.", "Formation energy: 0.045 eV per atom, from bcc Mo (space group Im-3m) and graphite (space group P6_3/mmc).", "Magnetism: no moments. No lower state came from starting with parallel or opposed spins.", "Band gap (r²SCAN+rVV10): none, so it is a metal. The density of states at the Fermi level, averaged over about 0.1 eV, is 0.66 per eV per atom."]}, "run_times": {"this_calculation": ["The learned potential PET-MAD, first guess at the structure, which DFT may not use (8 atoms): 12 s on 4 vCPUs (AMD EPYC).", "r²SCAN+rVV10 single point, 10 runs (8 atoms): from 3 s (576 k-points, light settings) to 8 s (576 k-points, spin-polarised, light settings) on 4 vCPUs (AMD EPYC), summing to 52 s.", "r²SCAN+rVV10 single point, 2 runs (16 atoms, 288 k-points, spin-polarised, light settings): 6 to 9 s each on 16 vCPUs.", "r²SCAN+rVV10 relaxation, 2 runs (8 atoms): 8 s (1,280 k-points, 6 steps) and 25 s (576 k-points, 9 steps) on 16 vCPUs.", "r²SCAN+rVV10 relaxation (8 atoms, 243 k-points, 6 steps): 5 s on 4 vCPUs (AMD EPYC).", "r²SCAN+rVV10 single point with band energies (8 atoms, 676 k-points, bands at 226 k-points): 13 s on 16 vCPUs (Intel Xeon).", "Together these used 21 vCPU-minutes."]}}